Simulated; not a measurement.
{"formula": "NaBa3FeO6", "space_group": "R-3c", "property": "refractive index and optical absorption", "method": {"name": "r²SCAN+U by independent particles, moved to HSE06's gap, without excitons, local fields, phonons or spin–orbit coupling", "program": "dft", "known_error": "We have no test on magnets, and in our tests on 54 other crystals with direct gaps over 1.2 eV, it missed the refractive index measured below the gap by 3% on average."}, "notes": ["In a magnet one shift for all transitions is crude, and those within an ion's own shell, which colour many such crystals, are missing.", "The onsets share the error of HSE06's gap. In our tests on 44 magnetic insulators of 3d metals, HSE06 missed the measured gap, mostly an edge of absorption, by 0.7 eV on average, and was usually too wide.", "Coordinates of k are in the reciprocal axes of the conventional cell.", "The remaining notes are on the crystal's structure and ground state.", "In our tests on oxides, the gap in r²SCAN with a U missed measured ones by 0.5 eV on average, and was about as often too wide as too narrow.", "r²SCAN+U can choose the wrong magnetic order, or give one to a crystal that really has none."], "values": {"refractive_index_at_long_wavelengths": 2.24, "electronic_permittivity": 5.04, "refractive_index_at_589_nm": 2.47, "refractive_index_at_589_nm_by_polarisation": {"across c": 2.47, "along c": 2.48}, "birefringence_at_long_wavelengths": 0.002, "birefringence_at_589_nm": 0.01, "abbe_number": null, "onset_of_direct_absorption_at_1_per_μm_eV": 2.68, "onset_above_band_gap_eV": 0.05, "onset_of_direct_absorption_at_10_per_μm_eV": 2.76, "direct_absorption_at_589_nm_per_μm": 0, "efficiency_of_an_ideal_solar_cell_0.5_μm_thick_by_direct_absorption_percent": 9.0}, "structure": {"cell": {"a": 10.019, "c": 11.745}, "sites": [["Na", "6a", 0, 0, 0.25], ["Ba", "18e", 0.3561, 0, 0.25], ["Fe", "6b", 0, 0, 0], ["O", "36f", 0.0142, 0.1611, 0.4043]], "relaxed_in": "r²SCAN+U (U = 2.5 eV on Fe)", "starting_structure": "a guess, made by putting other elements into another crystal's structure, and relaxing or resizing it with learned potentials"}, "ground_state": {"method": "r²SCAN+U", "program": "dft", "energy_above_hull_meV_per_atom": 0, "magnetic_order": "antiferromagnetic"}, "notes_on_the_results": {"notes": ["Every transition is moved up by 1.07 eV, which makes the least direct gap 2.65 eV, as in HSE06. That is also its band gap, to within 0.02 eV.", "The transition across r²SCAN+U's least direct gap, at the zone-boundary point k = (0.5, 0.5, 0), is forbidden or nearly so: its Kane energy 2|p|²/m is under 0.01 eV. The first transition at that point whose mean Kane energy is 1 eV or more lies 2.23 eV higher.", "Up to 10 eV, the mean ε₂, smoothed by 0.1 eV, has peaks of 5.5 at 3.0 eV, 8.0 at 5.0 eV and 5.7 at 7.0 eV.", "The mean index rises by 0.3559 from 656 to 486 nm, for an Abbe number of 4.1, which doesn't count, since the crystal absorbs at or near those wavelengths.", "Sunlight (AM1.5G) offers 4.7 mA/cm² above the band gap of 2.64 eV, of which a film 500 nm thick on a mirror, with no reflection at its front, absorbs 4.2. With only the radiative loss of a perfect absorber with that gap, a film's efficiency would be 9.0%."]}, "run_times": {"this_property": ["HSE06 single point with band energies (22 atoms, 3×3×3 k-mesh, bands at 3 k-points, spin-polarised): 2.0 min on 16 vCPUs (Intel Xeon).", "r²SCAN+U single point with independent-particle optics (22 atoms, 128 k-points, 202 bands, k·p interpolation between the k-points, spin-polarised): 34 s on 16 vCPUs (AMD EPYC).", "r²SCAN+U single point with independent-particle optics (22 atoms, 128 k-points, 1 k-point for the optics, 73 empty bands, spin-polarised): 81 s on 16 vCPUs (Intel Xeon).", "Together these used 62 vCPU-minutes."]}}